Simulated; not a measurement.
{"material": "A free film of polar orthorhombic (Pca2₁) HfO2 with (101) faces, 3 layers of cations thick, at its crystal's own lattice, bare", "series": ["A free film of polar orthorhombic (Pca2₁) HfO2 with (101) faces, at its crystal's own lattice, bare. What changes is the thickness.", "A free film of HfO2 with faces that come from the fluorite cube's {110}, 3 layers of cations thick, at its crystal's own lattice, bare. What changes is the phase and its face.", "A free film of a compound in the phase polar orthorhombic (Pca2₁) with (101) faces, 3 layers of cations thick, at its crystal's own lattice, bare. What changes is the compound."], "method": "Plane-wave PAW DFT in VASP 6.6.1, with static nuclei and a 600 eV cutoff, on a neutral periodic film of Hf6O12 with 14 Å of vacuum and a dipole correction. It was cut from the crystal's r²SCAN+rVV10 structure (indexed on a cell of 5.225, 5.015 and 5.038 Å at 90.0°, 90.0° and 90.0°), with a face of 5.015 × 7.258 Å at 90.0°. Energies are on a 2×1 k-mesh that is shifted off Γ. Levels are on a 2×2 one with Γ, which can miss a band's edge, and so are HSE06's energies, as differences from r²SCAN+rVV10's. One-shot HSE06 is HSE06's energy and levels on r²SCAN+rVV10's orbitals, without self-consistency. There is no vibrational energy, substrate or electrode. The learned potential PET-MAD, with an electrostatic term of ours, relaxed 464 arrangements of a face on 1 cut between the layers of cations, with the inside held, and then 22 whole films. It also relaxed 10 starts made from the forms that like films take at another thickness or strain, in a smaller cell or in a like compound. With steps from PET-MAD, r²SCAN+rVV10 relaxed 7 structures, and this is the lowest. The others ended +0.00, +0.00, +0.00, +0.00, +0.30 and +0.30 eV from it. One that only DFT keeps may have little or no barrier against leaving its phase. No larger cell was searched, and no other phase unless this film or a like one fell into it. Every atom was free, with no symmetry. The other functionals' values are single points on that structure and on its crystal's. By our own marks, a film keeps its phase if at most a twentieth of its middle layers' bonds break, as few are new, and as vectors they lie within 0.35 Å of the crystal's on average. A bond that moves by over 1.2 Å counts as broken.", "known_errors": ["r²SCAN+rVV10's bare surface energies, as means over Wulff shapes, against 17 measured on oxides, nearly all by calorimetry on powders: 28% off on average (our mark is 25%), and 7 are too large in size; the changes between them are 79% off (mark 50%), and 37 of 49 go the right way. This missed our marks. The measurements disagree too: monoclinic ZrO2 has 3.45 J/m² by its heat of solution (Radha et al., 2009), and 1.93 by that of adsorbing water (Drazin and Castro, 2015).", "r²SCAN+rVV10's shifts of the outer atoms, against 18 from diffraction on TiO2, Al2O3, MgO and ZnO: 64% off on average (our mark is 40%), and 12 are too large in size; 16 of 18 have the right sign. This missed our marks.", "The crystals' ionisation energies in HSE06, one-shot or self-consistent, against 9 from photoemission on oxides and GaN: 7% off on average (our mark is 10%), and 3 are too large in size; the changes between them are 71% off (mark 50%), and 24 of 27 go the right way. This missed our marks.", "A search with twice the effort, from another seed, found a lower form, by over 0.02 J/m², in 0 of 40 bare films that keep their phase. The largest gain was 0.00 J/m², or 0% of their mean surface energy.", "The records give the forms so found, but a film with no such start may have missed as much.", "In PBEsol, Quantum ESPRESSO's energies for each area differ from VASP's by 1.1% on average, in 82 of our bare films.", "On average over the 348 of our bare HfO2 films that had both, one-shot HSE06 differs from self-consistent HSE06 by 0.3% in the energy for each area, +0.05 eV (+0.6%) in the ionisation energy and +0.13 eV (+2.5%) in the gap.", "Another code, our DFT code, with its own PAW files, puts the polar, antipolar and tetragonal crystals' r²SCAN+rVV10 energies over the monoclinic's within 2.1 meV per cation of VASP's, and within 3.5%."], "doubts": ["Some of these results are doubtful; see the notes after them."], "thickness_at_the_crystal's_density_nm": 0.54, "r²SCAN+rVV10_phase": "Of the 17 bonds that its middle has as cut, it has broken 1, and it has made 1 new. As vectors they lie 0.62 Å from the crystal's. The coordination there is 5.8. So it has left its phase, as it was cut.", "energies": {"about": "The film's energy over that of its crystal, for the area of its two faces, so it's their mean.", "excess_energy_J_per_m2": {"r²SCAN+rVV10": 1.99, "r²SCAN": 1.739, "PBEsol": 1.632, "LDA": 1.89, "one-shot HSE06": 1.576, "HSE06": 1.572, "spread_as_percent_of_the_main_value": 21}, "the_compound's_usual_phase": "monoclinic (P2₁/c)", "the_film's_energy_over_that_phase's_crystal_meV_per_cation": {"r²SCAN+rVV10": 1551.4, "r²SCAN": 1378.2, "PBEsol": 1295.5, "LDA": 1479.5, "one-shot HSE06": 1265.4, "HSE06": 1262.9}, "its_own_crystal's_part_of_that_meV_per_cation": {"r²SCAN+rVV10": 44.8, "r²SCAN": 61.7, "PBEsol": 60.0, "LDA": 48.6, "one-shot HSE06": 71.9, "HSE06": 72.4}}, "r²SCAN+rVV10_stress": {"about": "The film's stress beyond its crystal's, as the mean of its two faces. It's positive where a face would shrink, and x is along the cell's first axis.", "excess_stress_N_per_m": {"xx": -1.09, "yy": 2.88, "xy": -0.32}}, "r²SCAN+rVV10_polarisation": {"the_crystal's_bound_charge_by_formal_charges": "0.91 e on each face of the cell (40 μC/cm²), positive on the bottom"}, "levels_eV": {"the_top's_vacuum_over_the_bottom's": {"r²SCAN+rVV10": 0.0, "r²SCAN": 0.0, "PBEsol": 0.0, "LDA": 0.0, "HSE06": 0.0}, "about_the_edges": "Against the vacuum beside each face. The film's own edges are its last filled and first empty levels, wherever in the film they lie.", "the_film's_own_edges": {"r²SCAN+rVV10": {"top": {"ionisation_energy": 7.13, "electron_affinity": 3.17}, "bottom": {"ionisation_energy": 7.13, "electron_affinity": 3.17}, "gap": 3.96}, "one-shot HSE06": {"top": {"ionisation_energy": 7.89, "electron_affinity": 2.8}, "bottom": {"ionisation_energy": 7.89, "electron_affinity": 2.8}, "gap": 5.09}, "HSE06": {"top": {"ionisation_energy": 7.85, "electron_affinity": 2.88}, "bottom": {"ionisation_energy": 7.85, "electron_affinity": 2.88}, "gap": 4.97}}}, "r²SCAN+rVV10_structure": {"about": "Coordinations are Hoppe's effective ones, with their weighted bond lengths. An anion's charge is Bader's, with its hydrogens'. A face's anions are those down to 1.2 Å under its outer layer of cations.", "space_group_within_0.05_A": "P-1", "its_cut_leaves_two_like_faces": false, "the_crystal": {"coordination": 6.8, "bond_A": 2.131, "bader_charge_e": 2.66, "anions": ["4 O on 3 cations at 2.10 Å, -1.32 e", "4 O on 4 cations at 2.17 Å, -1.34 e"]}, "layers_of_cations_from_the_top": {"coordination": [4.9, 5.8, 4.9], "bond_A": [2.052, 2.081, 2.052], "bader_charge_e": [2.57, 2.62, 2.57]}, "spacings_between_them_A": [1.65, 1.65], "their_changes_from_the_crystal's_percent": [-9.0, -9.0], "each_face's_anions_and_any_foreign_ones_inside": {"top": ["2 O on 2 cations at 1.99 Å, -1.24 e", "2 O on 3 cations at 2.13 Å, -1.32 e"], "bottom": ["2 O on 2 cations at 1.99 Å, -1.24 e", "2 O on 3 cations at 2.13 Å, -1.32 e"]}, "cell_A": [[5.015, 0.0, 0.0], [0.0, 7.258, 0.0], [0.0, 0.0, 19.3]], "fractional_positions": {"O": "0.1118 0.3079 0.6368; 0.5884 0.6868 0.6156; 0.0942 0.8303 0.5923; 0.5207 0.2919 0.5640; 0.9998 0.5225 0.5130; 0.4937 0.9721 0.5010; 0.0048 0.1281 0.4990; 0.4985 0.5776 0.4870; 0.9777 0.8082 0.4360; 0.4042 0.2698 0.4076; 0.9099 0.4133 0.3843; 0.3866 0.7922 0.3632", "Hf": "0.2950 0.5229 0.5887; 0.2326 0.0962 0.5823; 0.7772 0.7734 0.5307; 0.7211 0.3267 0.4693; 0.2658 0.0040 0.4177; 0.2033 0.5772 0.4113"}}, "notes_on_the_results": {"doubts": ["This film has left the phase that it was cut from, so its values are those of what it became, and its energy for each area isn't that phase's surface energy. "]}, "run_times": ["a crystal's r²SCAN+rVV10 relaxation in VASP, with steps from PET-MAD, 6 runs (12 atoms): 264 to 519 s each on 8 vCPUs (AMD EPYC).", "a search of the faces with the learned potential PET-MAD, 2 runs (18 atoms): 157 to 257 s each on 16 vCPUs (AMD EPYC).", "a film's r²SCAN+rVV10 relaxation in VASP, with steps from PET-MAD, 7 runs (18 atoms): 205 to 1,561 s each on 8 vCPUs (AMD EPYC, Intel Xeon).", "relaxations with the learned potential PET-MAD, 2 runs (18 atoms): 27 to 40 s each on 8 vCPUs (AMD EPYC, Intel Xeon).", "a film's single points in VASP, in r²SCAN+rVV10, r²SCAN, PBEsol and the LDA, with Bader's charges by critic2 (18 atoms): 252 s on 8 vCPUs (Intel Xeon).", "a film's one-shot HSE06 single point in VASP, after one in r²SCAN+rVV10 (18 atoms): 122 s on 16 vCPUs (AMD EPYC).", "a film's HSE06 single point in VASP, after one in r²SCAN+rVV10 (18 atoms): 642 s on 16 vCPUs (AMD EPYC).", "a crystal's single points in VASP, in r²SCAN+rVV10, r²SCAN, PBEsol and the LDA, with Bader's charges by critic2, 2 runs (12 atoms): 183 to 257 s each on 8 vCPUs (AMD EPYC).", "a crystal's one-shot HSE06 single point in VASP, after one in r²SCAN+rVV10, 3 runs (12 atoms): 124 to 227 s each on 8 vCPUs (AMD EPYC).", "a crystal's HSE06 single point in VASP, after one in r²SCAN+rVV10, 3 runs (12 atoms): 583 to 751 s each on 32 vCPUs (AMD EPYC).", "a crystal's r²SCAN+rVV10 relaxation in VASP, with steps from PET-MAD, 3 runs (12 to 24 atoms): 415 to 482 s each on 16 vCPUs (AMD EPYC).", "a crystal's single points in VASP, in r²SCAN+rVV10, r²SCAN, PBEsol and the LDA, with Bader's charges by critic2 (12 atoms): 176 s on 16 vCPUs (AMD EPYC)."]}